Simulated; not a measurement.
{"material": "amorphous SiO₂/largely crystalline HfO₂ with an oxide layer of U", "family": "dipole layers between amorphous silica and largely crystalline hafnia", "design": {"dopant": "U", "codopant": null, "share": 50}, "added_cations_1e14_per_cm2": {"U": 7.26}, "method": "Learned potentials made this structure. NEP89 quenched the two films, and PET-MAD relaxed them, and then, with every mass set to 25 u, melted the middle of the stack at 5000 K, held it at 3200 K for 4.5 ps, cooled it to 1400 K in 9 ps and then to 100 K, and relaxed it. r²SCAN at 500 eV (PAW, Γ point, dipole correction) then relaxed it for up to 12 steps, towards 0.12 eV/Å. Atoms tagged 0 stayed where the potentials put them, and those tagged 2 moved as one body. The undoped stacks' and crystalline oxides' values were calculated beforehand in the DFT code, with the same PAW files. A threshold shift is the vacuum step of a blank, which is the same stack with a layer of HfO₂, less this stack's.", "check_against_measurements": "This method missed its check: for six elements, differences between mean shifts were 0.32 V off, where 0.25 was allowed and predicting no change gives 0.44. That supports a large change's direction, and not its size. The other quantities are unchecked. No measured shift was compared for U.", "limits": "There is no silicon channel, gate metal or fixed charge, and the layer was put at the interface by hand. The potentials have no explicit long-range electrostatics. PET-MAD's energies favour large dipoles more than r²SCAN's do, so it probably exaggerates differences between layers. The slab's free faces can set its gap. The melt's height is fixed by an assumed volume for each oxide, which the added thickness mostly repeats.", "note": "This is one small glass. Its step scatters from glass to glass by 0.6 to 1.2 V, depending on the layer, so only the mean of many is a prediction. A state's shares are as the DFT code divides it among the atoms, and another division would give other shares.", "zero_of_the_shifts": "The blank only adds HfO₂ to HfO₂, which should shift nothing, yet its vacuum step lies 0.26 ± 0.05 V from that of the stack with no layer, for an unknown cause. So the zero of these shifts is unsure by about that much, and those from the blank were mostly more negative than the measured ones.", "threshold_shift_of_all_cells_V": {"mean": -0.264, "standard_error": 0.067, "cells": 119, "mean_from_the_stack_with_no_layer": -0.005}, "r2SCAN": {"vacuum_step_hafnia_less_silica_eV": -0.269, "slab_gap_eV": 0.961, "highest_filled_state_shares": {"O": 0.96, "Si": 0.0, "Hf": 0.04, "U": 0.0}, "lowest_empty_state_shares": {"O": 0.09, "Si": 0.0, "Hf": 0.0, "U": 0.9}, "threshold_shift_V": -1.097, "largest_force_left_eV_per_angstrom": 3.519, "dopants": {"U": {"effective_coordination_number": 4.53, "oxygen_bond_angstrom": 2.01, "share_of_its_oxygens_on_Si": 0.17, "share_of_its_oxygens_on_Hf": 0.66}}, "Si_O_Si_bridges": 44, "oxygens_on_one_Si": 8, "O_O_bonds": 0}, "structure_from_the_learned_potentials": {"cell_angstrom": [10.5, 10.5, 31.0], "elements": "O O O O O Si Si O Si Si Si Si O O O O O O Si O O O Si O Si Si O Si Si O O O O O O Si O O O O Si O O O O Si Si Si O O O Si Si Si O O O O O O O Si O O O Si O O Si Si O O Hf O O O Hf Hf O O O O Hf O O Hf O O Hf O Hf O O O Hf O O O O O Hf Hf O O O O O O O Hf O O O O O O O Hf Hf Hf Hf O O O O O Hf O O Hf Hf O O Hf Hf O O Hf Hf O Hf Hf O O U O U O O O O O O U U O O U O O O O O U U O O O O O O O U O O O", "tags": "00011101110100101100001110110011101000110001010010101100001001111000111112211211212111211122221112222112222221121112112221112222221211211211122111111111111111111111111111111111", "positions_angstrom": [[0.65, 7.372, 8.823], [7.923, 1.244, 9.052], [8.606, 9.774, 6.039], [4.27, 6.282, 17.301], [2.623, 0.157, 11.405], [7.71, 6.829, 10.238], [7.054, 9.508, 6.482], [6.374, 7.315, 11.04], [7.982, 2.83, 9.371], [5.961, 6.835, 12.553], [3.577, 5.791, 7.414], [2.731, 10.43, 13.011], [9.646, 9.429, 8.347], [1.666, 3.479, 5.487], [8.925, 7.877, 10.3], [0.365, 2.667, 7.585], [0.059, 4.338, 12.057], [0.107, 2.762, 14.807], [6.63, 6.561, 7.217], [2.725, 1.775, 7.108], [2.504, 6.864, 6.815], [7.392, 6.573, 8.662], [1.006, 3.086, 11.616], [0.447, 1.574, 11.281], [4.519, 4.244, 12.561], [6.426, 0.661, 8.789], [5.523, 0.876, 10.128], [8.994, 4.251, 11.65], [10.016, 9.482, 6.778], [9.395, 3.806, 5.714], [9.104, 3.182, 10.433], [6.228, 7.472, 16.284], [3.498, 4.912, 11.462], [0.58, 0.2, 6.596], [8.321, 3.632, 12.976], [1.262, 1.297, 7.598], [8.175, 3.65, 8.027], [7.003, 2.709, 5.788], [8.281, 5.544, 11.042], [4.095, 3.169, 9.549], [0.353, 3.848, 6.438], [1.536, 0.612, 9.027], [5.041, 6.431, 7.506], [4.939, 2.76, 11.987], [3.737, 4.37, 6.668], [3.401, 7.806, 14.222], [5.783, 1.675, 6.097], [3.136, 2.977, 6.103], [4.099, 3.933, 14.083], [4.432, 2.27, 5.37], [1.366, 0.614, 13.7], [7.929, 3.869, 6.441], [3.06, 4.334, 10.002], [1.24, 0.335, 10.578], [6.676, 9.743, 8.055], [6.801, 7.912, 6.312], [5.627, 1.62, 7.732], [6.175, 0.134, 5.655], [4.668, 7.518, 13.215], [0.434, 5.36, 7.055], [0.163, 8.031, 6.362], [10.192, 8.493, 9.544], [0.468, 9.409, 10.633], [5.782, 5.231, 12.549], [2.496, 8.878, 13.359], [0.928, 6.899, 7.268], [2.892, 5.455, 8.845], [7.207, 5.324, 6.33], [5.25, 2.464, 10.435], [1.496, 2.155, 14.313], [1.674, 3.56, 10.231], [4.584, 5.211, 19.866], [4.8, 8.604, 17.353], [1.497, 0.29, 23.617], [10.241, 8.395, 25.627], [6.533, 2.806, 14.487], [8.667, 0.276, 21.444], [3.244, 1.707, 24.1], [2.586, 0.851, 19.916], [5.61, 9.071, 21.359], [6.746, 0.337, 25.572], [6.967, 4.974, 16.056], [10.242, 6.955, 24.104], [2.709, 3.484, 18.714], [6.784, 1.254, 21.89], [8.34, 5.608, 21.491], [4.993, 8.07, 23.814], [6.492, 6.912, 19.058], [1.456, 1.414, 21.481], [8.101, 9.084, 20.599], [4.994, 9.543, 25.202], [8.505, 5.541, 23.618], [3.244, 0.337, 25.573], [8.49, 8.067, 23.816], [0.501, 9.426, 17.711], [3.401, 1.628, 22.072], [1.458, 6.15, 19.65], [6.74, 8.396, 25.63], [4.993, 2.821, 23.81], [6.745, 5.586, 25.573], [4.994, 4.292, 25.201], [5.097, 7.128, 20.659], [2.599, 2.103, 15.499], [10.246, 5.586, 25.577], [3.244, 5.588, 25.575], [3.244, 8.397, 25.628], [8.505, 0.29, 23.618], [1.496, 5.54, 23.618], [10.246, 0.335, 25.575], [10.405, 6.1, 18.323], [4.317, 8.361, 19.271], [8.494, 2.818, 23.815], [0.537, 4.962, 16.861], [6.775, 6.741, 21.858], [1.645, 3.367, 21.105], [1.493, 8.068, 23.817], [6.759, 3.894, 18.615], [2.678, 4.904, 20.537], [3.242, 6.958, 24.102], [6.741, 6.957, 24.104], [1.494, 9.542, 25.203], [4.026, 0.655, 13.602], [0.858, 7.546, 16.889], [10.066, 1.73, 22.042], [4.998, 0.294, 23.617], [10.246, 3.146, 25.625], [8.494, 9.541, 25.203], [6.742, 3.147, 25.626], [1.496, 2.818, 23.813], [1.496, 4.292, 25.202], [7.702, 0.242, 16.454], [3.246, 3.146, 25.627], [3.224, 6.647, 21.622], [7.972, 8.391, 18.804], [6.743, 1.708, 24.102], [8.195, 2.301, 16.722], [6.561, 9.564, 17.829], [8.497, 4.292, 25.202], [6.872, 2.477, 20.232], [1.226, 0.816, 17.731], [0.731, 6.262, 15.356], [10.245, 1.705, 24.101], [4.995, 5.543, 23.616], [5.115, 1.529, 19.719], [5.609, 5.113, 17.8], [1.87, 8.948, 19.253], [9.792, 9.687, 14.051], [8.096, 9.062, 15.353], [0.226, 9.997, 21.13], [9.064, 9.922, 17.79], [7.391, 3.961, 21.391], [2.468, 6.5, 14.446], [0.237, 9.856, 15.67], [4.442, 0.059, 21.124], [3.046, 1.746, 18.029], [10.049, 7.6, 14.373], [9.29, 5.303, 14.946], [7.869, 6.833, 15.417], [8.594, 0.965, 14.66], [3.816, 0.085, 17.48], [10.294, 7.039, 21.894], [8.905, 9.631, 12.512], [10.1, 8.05, 19.176], [1.134, 8.16, 20.826], [8.519, 3.139, 14.98], [1.961, 2.926, 12.934], [5.809, 0.631, 15.788], [2.932, 9.417, 21.715], [8.39, 1.39, 19.821], [8.694, 6.934, 17.324], [4.731, 3.073, 16.879], [3.793, 8.493, 15.62], [4.745, 2.13, 14.993], [6.588, 3.282, 10.05], [9.121, 5.496, 19.7], [7.26, 7.092, 13.479]]}, "structure_after_r2SCAN": {"cell_angstrom": [10.5, 10.5, 31.0], "elements": "O O O O O Si Si O Si Si Si Si O O O O O O Si O O O Si O Si Si O Si Si O O O O O O Si O O O O Si O O O O Si Si Si O O O Si Si Si O O O O O O O Si O O O Si O O Si Si O O Hf O O O Hf Hf O O O O Hf O O Hf O O Hf O Hf O O O Hf O O O O O Hf Hf O O O O O O O Hf O O O O O O O Hf Hf Hf Hf O O O O O Hf O O Hf Hf O O Hf Hf O O Hf Hf O Hf Hf O O U O U O O O O O O U U O O U O O O O O U U O O O O O O O U O O O", "tags": "00011101110100101100001110110011101000110001010010101100001001111000111112211211212111211122221112222112222221121112112221112222221211211211122111111111111111111111111111111111", "positions_angstrom": [[0.65, 7.372, 8.823], [7.923, 1.244, 9.052], [8.606, 9.774, 6.039], [3.902, 5.837, 16.919], [2.599, 0.151, 11.427], [7.716, 6.818, 10.244], [7.054, 9.508, 6.482], [6.406, 7.306, 11.087], [7.953, 2.833, 9.368], [5.931, 6.799, 12.571], [3.577, 5.791, 7.414], [2.683, 10.398, 13.026], [9.646, 9.429, 8.347], [1.666, 3.479, 5.487], [8.932, 7.864, 10.307], [0.365, 2.667, 7.585], [0.012, 4.303, 12.09], [0.091, 2.75, 14.826], [6.63, 6.561, 7.217], [2.725, 1.775, 7.108], [2.504, 6.864, 6.815], [7.392, 6.573, 8.662], [0.986, 3.085, 11.622], [0.437, 1.575, 11.271], [4.538, 4.21, 12.56], [6.426, 0.661, 8.789], [5.506, 0.857, 10.118], [8.953, 4.228, 11.678], [10.016, 9.482, 6.778], [9.395, 3.806, 5.714], [9.047, 3.151, 10.472], [6.149, 7.312, 16.599], [3.514, 4.888, 11.47], [0.58, 0.2, 6.596], [8.264, 3.645, 13.023], [1.262, 1.297, 7.598], [8.175, 3.65, 8.027], [7.003, 2.709, 5.788], [8.282, 5.532, 11.047], [4.033, 3.134, 9.555], [0.353, 3.848, 6.438], [1.536, 0.612, 9.027], [5.041, 6.431, 7.506], [4.934, 2.724, 11.981], [3.737, 4.37, 6.668], [3.374, 7.77, 14.175], [5.783, 1.675, 6.097], [3.136, 2.977, 6.103], [4.143, 3.887, 14.089], [4.432, 2.27, 5.37], [1.333, 0.602, 13.724], [7.929, 3.869, 6.441], [3.041, 4.336, 10.012], [1.23, 0.333, 10.575], [6.676, 9.743, 8.055], [6.801, 7.912, 6.312], [5.627, 1.62, 7.732], [6.175, 0.134, 5.655], [4.546, 7.43, 13.076], [0.434, 5.36, 7.055], [0.163, 8.031, 6.362], [10.187, 8.49, 9.542], [0.452, 9.412, 10.637], [5.807, 5.193, 12.539], [2.421, 8.847, 13.363], [0.928, 6.899, 7.268], [2.892, 5.455, 8.845], [7.207, 5.324, 6.33], [5.214, 2.442, 10.418], [1.473, 2.153, 14.309], [1.628, 3.609, 10.244], [4.523, 5.386, 19.868], [4.862, 8.906, 17.171], [1.337, 0.711, 23.652], [10.081, 8.816, 25.662], [6.514, 2.6, 14.516], [8.565, 0.626, 21.481], [3.084, 2.128, 24.135], [2.491, 1.122, 19.966], [5.268, 9.419, 20.784], [6.585, 0.758, 25.606], [6.946, 4.99, 15.915], [10.082, 7.376, 24.138], [2.778, 3.696, 18.752], [6.6, 1.565, 21.879], [7.989, 5.967, 21.427], [4.832, 8.491, 23.848], [6.846, 6.961, 19.616], [1.312, 1.601, 21.545], [8.04, 9.4, 20.697], [4.833, 9.964, 25.236], [8.344, 5.963, 23.652], [3.083, 0.759, 25.608], [8.33, 8.489, 23.85], [0.494, 9.512, 17.791], [3.326, 2.037, 22.074], [1.414, 6.357, 19.76], [6.579, 8.817, 25.664], [4.833, 3.242, 23.844], [6.585, 6.007, 25.607], [4.834, 4.714, 25.235], [5.023, 7.31, 20.611], [2.59, 2.112, 15.494], [10.086, 6.008, 25.612], [3.084, 6.009, 25.61], [3.084, 8.819, 25.662], [8.344, 0.711, 23.652], [1.336, 5.961, 23.652], [10.086, 0.757, 25.61], [10.347, 6.178, 18.52], [4.426, 7.936, 18.775], [8.334, 3.24, 23.85], [0.493, 5.021, 17.069], [6.505, 7.199, 22.034], [1.501, 3.562, 21.078], [1.333, 8.489, 23.851], [6.633, 4.211, 18.548], [2.601, 5.057, 20.561], [3.082, 7.379, 24.137], [6.581, 7.378, 24.138], [1.334, 9.964, 25.237], [3.99, 0.579, 13.654], [0.882, 7.629, 17.026], [9.941, 2.057, 22.059], [4.838, 0.715, 23.651], [10.085, 3.567, 25.659], [8.334, 9.963, 25.237], [6.582, 3.568, 25.661], [1.336, 3.24, 23.848], [1.336, 4.713, 25.237], [7.704, 0.344, 16.571], [3.086, 3.567, 25.661], [3.118, 6.973, 21.598], [7.976, 8.534, 19.001], [6.583, 2.13, 24.136], [8.164, 2.412, 16.791], [6.608, 9.642, 17.942], [8.337, 4.713, 25.236], [6.727, 2.825, 20.205], [1.2, 0.946, 17.754], [0.748, 6.29, 15.57], [10.085, 2.126, 24.135], [4.835, 5.964, 23.65], [4.999, 1.849, 19.697], [5.292, 5.187, 17.687], [1.907, 9.098, 19.375], [9.751, 9.677, 14.164], [8.01, 9.074, 15.482], [0.128, 10.299, 21.114], [9.079, 10.048, 17.835], [6.976, 4.356, 21.425], [2.422, 6.519, 14.554], [0.242, 9.85, 15.729], [4.402, 0.508, 21.338], [2.989, 1.887, 18.12], [9.918, 7.548, 14.592], [9.339, 5.2, 15.069], [7.827, 6.879, 15.55], [8.628, 0.981, 14.787], [3.745, 0.152, 17.597], [10.201, 7.483, 21.944], [8.852, 9.586, 12.644], [10.071, 8.203, 19.254], [1.135, 8.421, 20.961], [8.507, 3.256, 15.051], [1.951, 2.91, 12.933], [5.744, 0.466, 15.911], [2.824, 9.856, 21.817], [8.249, 1.726, 19.857], [8.696, 6.992, 17.393], [4.722, 3.032, 16.865], [3.926, 8.509, 15.491], [4.718, 2.057, 15.013], [6.538, 3.274, 10.012], [9.171, 5.529, 19.922], [7.105, 7.111, 13.642]]}, "run_times": ["melt and quench of 2 cells with the learned potential PET-MAD, 64 runs (176 atoms): 2,322 to 5,152 s each on 4 vCPUs (AMD EPYC, Intel Xeon).", "r²SCAN relaxation, 127 runs (176 atoms): 468 to 9,899 s each on 16 vCPUs (AMD EPYC, Intel Xeon).", "HSE06 single point, 4 runs (176 atoms): 691 to 1,403 s each on 16 vCPUs (AMD EPYC, Intel Xeon)."]}